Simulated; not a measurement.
{"material": "amorphous Si₀.₇Hf₀.₃O₂ on GaN", "family": "amorphous insulators on GaN and silicon carbide", "design": {"channel": "GaN", "host": "Si", "guest": "Hf", "share": 0.3, "nitrogen": 0}, "what": "one cell of amorphous Si₀.₇Hf₀.₃O₂", "formula": "Hf11O74Si26", "method": "Quenched from the melt with the learned potential PET-MAD, which also gave the vibrations, and relaxed with its cell in r²SCAN (our DFT code). The gap with vibrations is from one snapshot, so its difference from the gap at rest is noisy. A gap is at Γ. It passes over one filled level for every 20 anions, and up to as many empty ones that are spread over fewer than ten atoms. The optical permittivity is from r²SCAN in VASP.", "check_against_measurements": {"summary": "Barriers for holes were compared with 18 photoemission values from three groups, mostly of simple oxides on GaN. A change of insulator within one group's values was 0.63 eV off, against 1.03 eV for predicting no change, but among the metal oxides alone it was hardly better than predicting no change. Barriers for electrons failed the same check (1.6 eV off, no better than no change), and oxynitrides, the interface's own dipole and the other properties are unchecked.", "properties": {"barrier for holes": {"bar": "missed, with an error in a change of 0.63 eV, where 0.5 was allowed and predicting no change gives 1.03", "least_change_taken_as_resolved": "0.65 eV"}}, "failed": {"barrier for electrons": "an error in a change of 1.63 eV, against a bar of 0.50 and 1.60 for predicting no change"}}, "caveats": ["The hybrid's gaps of these glasses can miss those of real films by about 2 eV either way. Silica's is 9.9 eV against a measured 8.9 (Afanas'ev and Stesmans, 2000), and MgO's barriers on GaN are 2.3 eV for holes and 0.1 for electrons, against a measured 1.2 and 2.8 (Supardan and colleagues, 2019)."], "caution": "Some of these results are doubtful; see the notes after them.", "quench_ps": 13.8, "partly_crystallised": false, "density_g_cm3": 3.711, "optical_permittivity_zz": 2.464, "gap_ev": {"r2scan": 5.159, "hse06": 6.268, "dielectric_dependent_pbe0": 8.341, "dielectric_dependent_pbe0_with_vibrations": 8.177}, "cations": {"Hf": {"anions_around": 5.091, "median_bond_angstrom": 2.006}, "Si": {"anions_around": 4.0, "median_bond_angstrom": 1.62}}, "largest_force_left_ev_angstrom": 0.044, "structure_from_learned_potential": {"lattice_angstrom": [[12.047, 0.0, 0.0], [0.0, 12.047, 0.0], [0.0, 0.0, 12.047]], "sites_fractional": [["Hf", 0.921, 0.1424, 0.1593], ["O", 0.9269, 0.0836, 0.7759], ["Si", 0.1526, 0.7306, 0.0699], ["O", 0.7505, 0.2793, 0.4295], ["O", 0.0088, 0.2748, 0.1883], ["Hf", 0.0968, 0.0158, 0.3619], ["Hf", 0.4993, 0.5721, 0.6804], ["O", 0.9454, 0.5081, 0.2045], ["O", 0.1285, 0.4768, 0.8476], ["O", 0.5803, 0.016, 0.1927], ["O", 0.6846, 0.2549, 0.8514], ["Si", 0.1945, 0.5119, 0.9578], ["Si", 0.4441, 0.4115, 0.9429], ["O", 0.7577, 0.7544, 0.634], ["O", 0.666, 0.5717, 0.7136], ["O", 0.9866, 0.9147, 0.6403], ["O", 0.3118, 0.2753, 0.5184], ["O", 0.4464, 0.6819, 0.78], ["O", 0.0177, 0.8809, 0.4171], ["Hf", 0.3131, 0.5242, 0.3316], ["O", 0.9286, 0.9489, 0.9485], ["O", 0.423, 0.4358, 0.6238], ["Hf", 0.3902, 0.9967, 0.2813], ["Si", 0.6988, 0.7434, 0.2901], ["O", 0.6338, 0.1594, 0.038], ["O", 0.1949, 0.5761, 0.6609], ["O", 0.4292, 0.2795, 0.9231], ["O", 0.9032, 0.1554, 0.9946], ["O", 0.4347, 0.6968, 0.0238], ["O", 0.6032, 0.6517, 0.318], ["Si", 0.7725, 0.6029, 0.9361], ["Si", 0.6492, 0.138, 0.9061], ["O", 0.7438, 0.0464, 0.8911], ["O", 0.681, 0.0354, 0.4291], ["O", 0.1436, 0.7731, 0.5676], ["Si", 0.7821, 0.6481, 0.7081], ["Si", 0.6376, 0.1388, 0.1691], ["O", 0.6477, 0.6454, 0.954], ["Si", 0.9593, 0.5056, 0.5739], ["O", 0.1415, 0.0075, 0.9886], ["O", 0.5043, 0.4288, 0.0633], ["O", 0.0417, 0.5874, 0.5059], ["Si", 0.8975, 0.0151, 0.6625], ["Hf", 0.8105, 0.1286, 0.4191], ["O", 0.1814, 0.1943, 0.3461], ["O", 0.8851, 0.4322, 0.4913], ["Hf", 0.1632, 0.3039, 0.2152], ["Si", 0.0337, 0.9425, 0.0311], ["Si", 0.8261, 0.5657, 0.1767], ["Si", 0.6867, 0.8645, 0.6731], ["O", 0.4955, 0.9214, 0.3877], ["Si", 0.3065, 0.2347, 0.3917], ["O", 0.5617, 0.8905, 0.0027], ["O", 0.725, 0.4752, 0.1875], ["Si", 0.6148, 0.9195, 0.445], ["Si", 0.3491, 0.3258, 0.6372], ["Si", 0.0731, 0.531, 0.1772], ["O", 0.374, 0.0461, 0.1228], ["Si", 0.074, 0.8876, 0.5408], ["O", 0.3943, 0.1424, 0.3597], ["O", 0.4884, 0.4819, 0.3398], ["O", 0.26, 0.7972, 0.1115], ["O", 0.5347, 0.1037, 0.8454], ["O", 0.1245, 0.4642, 0.0674], ["O", 0.9514, 0.1065, 0.3307], ["O", 0.006, 0.9979, 0.1528], ["O", 0.6693, 0.8128, 0.1785], ["O", 0.2373, 0.3596, 0.7042], ["O", 0.2284, 0.2413, 0.0857], ["O", 0.6766, 0.4835, 0.4456], ["O", 0.4536, 0.8395, 0.189], ["O", 0.1018, 0.6596, 0.1727], ["O", 0.8075, 0.6686, 0.2623], ["Si", 0.5704, 0.8915, 0.133], ["O", 0.8899, 0.0984, 0.5576], ["O", 0.3146, 0.3493, 0.3138], ["Si", 0.5739, 0.5641, 0.4153], ["O", 0.1488, 0.9994, 0.5176], ["O", 0.7756, 0.9634, 0.6807], ["O", 0.0563, 0.8113, 0.0332], ["O", 0.8761, 0.5746, 0.651], ["O", 0.8399, 0.6131, 0.0516], ["O", 0.7768, 0.4739, 0.8957], ["O", 0.7635, 0.1356, 0.2202], ["O", 0.4182, 0.2332, 0.7061], ["O", 0.2529, 0.6077, 0.4546], ["O", 0.5806, 0.2489, 0.2234], ["O", 0.8241, 0.6745, 0.8335], ["O", 0.5995, 0.8915, 0.5752], ["Hf", 0.5397, 0.7542, 0.9026], ["Si", 0.3786, 0.737, 0.1348], ["O", 0.2343, 0.9614, 0.295], ["O", 0.3538, 0.634, 0.2211], ["O", 0.5214, 0.4532, 0.836], ["O", 0.0352, 0.428, 0.6544], ["Si", 0.1499, 0.4603, 0.7163], ["O", 0.5157, 0.6183, 0.5207], ["Si", 0.757, 0.3895, 0.5035], ["Hf", 0.2698, 0.0996, 0.0164], ["Si", 0.159, 0.6418, 0.5467], ["Hf", 0.6816, 0.4009, 0.7885], ["O", 0.6243, 0.8352, 0.7855], ["O", 0.723, 0.3695, 0.6315], ["O", 0.3199, 0.1082, 0.8619], ["O", 0.7029, 0.8267, 0.3931], ["Hf", 0.5776, 0.409, 0.2048], ["O", 0.1545, 0.4735, 0.2704], ["O", 0.1886, 0.6449, 0.9724], ["Si", 0.877, 0.0631, 0.8995], ["Si", 0.4255, 0.1801, 0.8292], ["O", 0.3216, 0.4687, 0.9501]]}, "structure_after_r2scan": {"lattice_angstrom": [[12.107, -0.004, -0.067], [-0.004, 12.079, -0.064], [-0.067, -0.064, 11.867]], "sites_fractional": [["Hf", 0.922, 0.1456, 0.1633], ["O", 0.9314, 0.0793, 0.78], ["Si", 0.151, 0.7295, 0.0744], ["O", 0.7483, 0.2774, 0.4292], ["O", 0.0075, 0.2787, 0.1897], ["Hf", 0.0974, 0.0159, 0.3561], ["Hf", 0.5001, 0.5731, 0.6809], ["O", 0.9469, 0.5098, 0.2104], ["O", 0.1269, 0.4709, 0.8506], ["O", 0.5784, 0.0171, 0.1957], ["O", 0.686, 0.2577, 0.8555], ["Si", 0.194, 0.5097, 0.9611], ["Si", 0.4431, 0.4116, 0.9424], ["O", 0.7568, 0.752, 0.6323], ["O", 0.6665, 0.5719, 0.7149], ["O", 0.9884, 0.9139, 0.6368], ["O", 0.3076, 0.2836, 0.5092], ["O", 0.4464, 0.6834, 0.7796], ["O", 0.0193, 0.881, 0.4101], ["Hf", 0.3134, 0.5228, 0.3331], ["O", 0.925, 0.949, 0.9566], ["O", 0.4213, 0.4394, 0.6195], ["Hf", 0.3893, 0.997, 0.2806], ["Si", 0.6964, 0.7422, 0.2908], ["O", 0.6289, 0.1556, 0.037], ["O", 0.1896, 0.5784, 0.6662], ["O", 0.4268, 0.2804, 0.9183], ["O", 0.9024, 0.1563, 0.997], ["O", 0.4369, 0.6942, 0.026], ["O", 0.602, 0.6483, 0.3134], ["Si", 0.7741, 0.6052, 0.9388], ["Si", 0.6489, 0.1392, 0.9035], ["O", 0.7438, 0.0484, 0.8887], ["O", 0.6823, 0.0331, 0.4304], ["O", 0.1439, 0.7733, 0.5645], ["Si", 0.7824, 0.6471, 0.7079], ["Si", 0.6369, 0.1382, 0.1699], ["O", 0.6501, 0.6473, 0.9582], ["Si", 0.9589, 0.5058, 0.5717], ["O", 0.142, 0.999, 0.9805], ["O", 0.5055, 0.4275, 0.0644], ["O", 0.0411, 0.5869, 0.504], ["Si", 0.8999, 0.0123, 0.6637], ["Hf", 0.8094, 0.1279, 0.4205], ["O", 0.1838, 0.1941, 0.3354], ["O", 0.883, 0.4325, 0.4879], ["Hf", 0.1629, 0.3061, 0.2047], ["Si", 0.0355, 0.9422, 0.0337], ["Si", 0.8281, 0.5665, 0.1803], ["Si", 0.6894, 0.8622, 0.6757], ["O", 0.4934, 0.9245, 0.3914], ["Si", 0.3074, 0.237, 0.3819], ["O", 0.5575, 0.8927, 0.003], ["O", 0.7283, 0.4751, 0.1864], ["Si", 0.613, 0.9201, 0.4483], ["Si", 0.3475, 0.3297, 0.6316], ["Si", 0.0743, 0.5317, 0.1855], ["O", 0.3712, 0.0456, 0.1194], ["Si", 0.0754, 0.8877, 0.5364], ["O", 0.3965, 0.1445, 0.357], ["O", 0.4874, 0.4804, 0.3402], ["O", 0.2607, 0.7951, 0.1118], ["O", 0.5366, 0.1082, 0.8356], ["O", 0.1286, 0.462, 0.0749], ["O", 0.9511, 0.109, 0.3342], ["O", 0.0168, 0.0061, 0.1559], ["O", 0.6674, 0.8132, 0.1791], ["O", 0.2378, 0.3626, 0.7013], ["O", 0.219, 0.2353, 0.073], ["O", 0.6757, 0.4822, 0.4425], ["O", 0.4529, 0.8397, 0.1915], ["O", 0.1044, 0.6592, 0.1797], ["O", 0.8065, 0.6695, 0.2669], ["Si", 0.5682, 0.8921, 0.1353], ["O", 0.8876, 0.0984, 0.5613], ["O", 0.3173, 0.3483, 0.3003], ["Si", 0.5737, 0.564, 0.4142], ["O", 0.1485, 0.9998, 0.5151], ["O", 0.7806, 0.9583, 0.684], ["O", 0.0536, 0.811, 0.0429], ["O", 0.8771, 0.5747, 0.6509], ["O", 0.8441, 0.6156, 0.055], ["O", 0.7772, 0.4759, 0.8982], ["O", 0.7635, 0.1332, 0.2196], ["O", 0.4159, 0.235, 0.698], ["O", 0.2543, 0.6049, 0.4592], ["O", 0.5838, 0.2506, 0.2242], ["O", 0.8253, 0.6753, 0.8352], ["O", 0.5995, 0.8944, 0.5806], ["Hf", 0.5409, 0.7539, 0.9048], ["Si", 0.3787, 0.7355, 0.1366], ["O", 0.2359, 0.9596, 0.2944], ["O", 0.3524, 0.6341, 0.2242], ["O", 0.521, 0.4545, 0.8365], ["O", 0.0346, 0.4271, 0.6516], ["Si", 0.1482, 0.4599, 0.7167], ["O", 0.5193, 0.6215, 0.5208], ["Si", 0.7562, 0.3894, 0.5022], ["Hf", 0.2685, 0.0946, 0.0076], ["Si", 0.1578, 0.6413, 0.5479], ["Hf", 0.6812, 0.4021, 0.7908], ["O", 0.6301, 0.8315, 0.7899], ["O", 0.723, 0.3715, 0.6319], ["O", 0.3228, 0.1049, 0.8533], ["O", 0.697, 0.8239, 0.3972], ["Hf", 0.5816, 0.41, 0.2068], ["O", 0.1541, 0.4731, 0.2793], ["O", 0.1827, 0.6422, 0.9752], ["Si", 0.8763, 0.062, 0.9023], ["Si", 0.4251, 0.181, 0.822], ["O", 0.3215, 0.4695, 0.9532]]}, "notes_on_the_results": {"known_limit": "Against 12 measured cases on GaN and SiC, ten of this method's conduction edges were within about 0.8 eV, as often high as low. MgO's was about 3 eV too low, and that of an oxide of Al and Ti 1.5 eV too high. So a change in the barrier for electrons between insulators was no better than predicting none. "}, "run_times": ["r²SCAN and HSE06 on the channel's crystal in our DFT code (4 atoms): 11 s on 16 vCPUs (Intel Xeon).", "melt, quench and vibrations of the glass with PET-MAD, 6 runs (111 atoms): 2,100 to 2,562 s each on 4 vCPUs (AMD EPYC).", "r²SCAN relaxation of the glass in our DFT code, 6 runs (111 atoms): 136 to 384 s each on 16 vCPUs (AMD EPYC, Intel Xeon).", "levels of the glass in our DFT code, once with HSE06 and twice with dielectric-dependent PBE0, 6 runs (111 atoms): 381 to 595 s each on 16 vCPUs (AMD EPYC, Intel Xeon).", "melt and quench of the insulator on the channel with PET-MAD, 10 runs (297 atoms): 703 to 1,660 s each on 16 vCPUs (AMD EPYC, Intel Xeon).", "r²SCAN relaxation of the stack in our DFT code, 10 runs (387 atoms): 395 to 1,138 s each on 16 vCPUs (AMD EPYC, Intel Xeon)."]}